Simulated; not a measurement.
{"material": "amorphous Ti₆₅Ga₁₃La₁₂Hf₁₀ oxide", "nominal_atomic_percent": {"Ga": 4.52, "Hf": 3.48, "La": 4.17, "O": 65.22, "Ti": 22.61}, "how_its_cells_were_made": "The learned potential PET-MAD-S 1.6 cooled 6 melts of about 102 atoms (starting temperature 3000 to 3400 K) at 66 to 74 K/ps, with its pressure corrected to DFT's, to 45% of their starting temperature, and then to 300 K in a few ps. VASP, in r²SCAN+rVV10 without spin, then relaxed each glass's atoms and volume at 0 K. Springs kept the hot anions from pairing. So fast a quench leaves more disorder than a real glass has, and the composition may really crystallise or unmix.", "cell": "Number 1 of 6. One cell's values scatter about the glass's.", "atoms_in_the_cell": {"Ga": 4, "Hf": 4, "La": 4, "O": 66, "Ti": 23}, "structure": {"method": "A learned potential's quench, last relaxed in r²SCAN+rVV10 by our DFT code.", "cubic_cell_side_angstrom": 10.486, "positions_angstrom": {"Ga": [[8.52, 2.44, 4.77], [6.15, 9.09, 8.0], [0.49, 9.42, 3.14], [4.4, 3.94, 9.88]], "Hf": [[6.91, 6.36, 10.18], [8.06, 6.56, 2.9], [6.85, 1.53, 9.99], [3.36, 8.22, 6.76]], "La": [[2.64, 7.69, 0.19], [8.41, 4.66, 7.37], [5.03, 1.62, 6.54], [4.25, 1.43, 2.61]], "O": [[1.31, 4.07, 4.27], [9.87, 1.94, 3.47], [5.15, 2.46, 9.04], [6.53, 5.68, 5.81], [2.0, 2.3, 2.34], [1.5, 6.19, 1.87], [5.24, 0.03, 10.21], [3.89, 5.33, 8.76], [5.91, 2.32, 1.13], [8.42, 7.15, 7.18], [7.24, 7.79, 1.34], [4.41, 9.84, 7.79], [2.23, 9.98, 9.79], [2.3, 7.53, 8.3], [1.25, 6.77, 4.59], [9.85, 10.05, 1.79], [3.24, 2.47, 4.72], [5.07, 0.1, 4.7], [0.12, 3.93, 0.61], [8.93, 0.83, 9.4], [7.99, 5.27, 1.16], [8.89, 6.39, 9.56], [0.24, 6.05, 7.36], [0.52, 0.66, 7.91], [7.52, 10.34, 0.97], [2.97, 1.57, 7.88], [9.61, 7.51, 1.68], [9.01, 1.14, 6.15], [7.27, 8.61, 9.48], [9.75, 9.17, 7.12], [6.21, 5.72, 3.06], [9.49, 4.0, 5.45], [7.7, 3.8, 3.53], [3.91, 8.08, 4.64], [5.65, 4.88, 0.59], [3.28, 6.13, 6.49], [3.98, 6.94, 2.03], [8.97, 6.65, 4.75], [1.36, 0.28, 4.09], [6.98, 2.95, 5.79], [7.18, 8.26, 4.11], [2.09, 3.63, 9.25], [5.29, 7.57, 7.24], [5.1, 7.68, 10.29], [1.04, 6.12, 9.85], [6.41, 5.43, 8.49], [8.35, 2.42, 1.16], [1.97, 8.63, 2.47], [1.92, 4.11, 6.84], [7.3, 9.43, 6.53], [7.48, 1.05, 3.62], [3.49, 5.38, 3.86], [10.15, 8.8, 9.8], [7.84, 3.24, 9.37], [4.72, 4.04, 6.08], [9.79, 5.28, 2.86], [10.19, 3.22, 8.35], [6.78, 0.67, 8.09], [3.33, 4.24, 0.99], [9.91, 9.26, 4.66], [3.23, 1.7, 0.27], [5.08, 9.49, 2.29], [0.99, 1.88, 5.91], [0.59, 1.6, 0.02], [1.96, 9.53, 6.3], [5.22, 3.55, 3.14]], "Ti": [[0.54, 10.46, 5.93], [8.79, 8.85, 0.64], [9.87, 7.38, 8.27], [1.18, 2.17, 3.99], [8.53, 8.27, 5.62], [2.95, 4.22, 5.24], [6.91, 3.78, 1.84], [8.53, 0.18, 7.53], [3.64, 0.66, 9.33], [1.36, 2.55, 7.69], [9.54, 2.77, 10.0], [8.59, 0.98, 2.32], [5.9, 9.06, 0.65], [5.1, 5.72, 7.16], [0.03, 5.81, 1.01], [6.2, 4.31, 4.69], [1.88, 3.03, 0.6], [5.43, 9.01, 4.02], [2.59, 7.16, 3.48], [2.0, 5.57, 8.2], [0.45, 0.04, 9.56], [4.46, 5.23, 2.25], [10.41, 5.34, 4.53]]}}, "density": {"method": "The volume that VASP's r²SCAN+rVV10 gave after the learned potential's quench.", "known_error": "It was 4% from the measured density (root mean square) in 45 oxide glasses and dense films.", "g_per_cm3": 5.34}, "thermal_conductivity": {"method": "Calculated by the harmonic theory of Allen and Feldman, in r²SCAN+rVV10 without spin, by our plane-wave PAW DFT code. That relaxed the cell's atoms again at its volume, to 0.003 eV/Å, and found its force constants by perturbation theory, at 500 eV and Γ. They were interpolated to 4×4×4 wavevectors, with the long-ranged forces of the Born charges. A mode's diffusivity sums its couplings to the others by the heat flux, and we gave that sum's delta function a Gaussian's standard deviation of 1.2 meV, which is four spacings of the lower half of the modes. The modes have Bose–Einstein statistics, and the structure is frozen at every temperature. Anharmonicity, the long free paths of sound waves, any electrons' heat and a film's interfaces are left out.", "known_error": "It usually reads low, and it failed its check on films. For about 55 bulk oxide glasses at room temperature, it gave a median 0.8 of the measured value, and 0.65 to 1.1 for eight in ten. About a quarter of those were measured as diffusivities, which we multiplied by our own heat capacities. For 19 oxide and nitride films the median was 0.8 too, but that range was 0.5 to 1.6, and it predicted the changes between one laboratory's films no better than assuming none. In–Zn and In–Ga–Zn oxides read 0.45 to 0.75, and no oxide of Hf or Zr could be checked. Other temperatures are nearly unchecked, and the cold values can be much lower still, as Si₃N₄'s was at 100 K.", "at_300_k_w_per_m_k": 1.05, "along_x_y_and_z_at_300_k_w_per_m_k": [1.06, 0.975, 1.12], "by_temperature_w_per_m_k": {"100 K": 0.464, "150 K": 0.688, "200 K": 0.854, "250 K": 0.971, "300 K": 1.05, "400 K": 1.16, "500 K": 1.21, "600 K": 1.25}}, "dielectric_response": {"method": "Perturbation theory in r²SCAN+rVV10 by our DFT code, on a shifted 2×2×2 mesh, with the ions' part from the harmonic modes at Γ. One soft mode can dominate that part in a cell.", "known_error": "These weren't themselves checked against measurements. In 356 oxide cells both constants were a median 2% above those of a method in VASP, whose static constant erred by about 25% against measured oxides. That one was 1.6 to 1.8 times too high for five of nine films with much La or Zr, and only 0.4 to 0.6 of the four highest measured constants, those of Nb₂O₅, SrTa₂O₆, LaLuO₃ and a bismuth borate.", "electronic_dielectric_constant": 5.26, "static_dielectric_constant": 30.3, "mean_born_charges_e": {"Ga": 3.44, "Hf": 5.29, "La": 4.49, "O": -2.57, "Ti": 5.08}}, "run_times": ["r²SCAN+rVV10 relaxation, perturbation theory with a field and Allen–Feldman sums in our DFT code (101 atoms): 633 s on 16 vCPUs (AMD EPYC)."]}